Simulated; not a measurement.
{"material": "amorphous SiO₂/largely crystalline HfO₂ with an oxide layer of 50% Sr and 50% Y", "family": "dipole layers between amorphous silica and largely crystalline hafnia", "design": {"dopant": "Sr", "codopant": "Y", "share": 50}, "added_cations_1e14_per_cm2": {"Sr": 3.63, "Y": 3.63}, "method": "Learned potentials made this structure. NEP89 quenched the two films, and PET-MAD relaxed them, and then, with every mass set to 25 u, melted the middle of the stack at 5000 K, held it at 3200 K for 4.5 ps, cooled it to 1400 K in 9 ps and then to 100 K, and relaxed it. r²SCAN at 500 eV (PAW, Γ point, dipole correction) then relaxed it for up to 12 steps, towards 0.12 eV/Å. Atoms tagged 0 stayed where the potentials put them, and those tagged 2 moved as one body. The undoped stacks' and crystalline oxides' values were calculated beforehand in the DFT code, with the same PAW files. A threshold shift is the vacuum step of a blank, which is the same stack with a layer of HfO₂, less this stack's.", "check_against_measurements": "This method missed its check: for six elements, differences between mean shifts were 0.32 V off, where 0.25 was allowed and predicting no change gives 0.44. That supports a large change's direction, and not its size. The other quantities are unchecked. Measured with Sr alone, in other stacks: the most negative of five caps of unknown dose (Kirsch et al., Applied Physics Letters, 2008), whose shifts were 0.25 to 0.6 V in size (Sivasubramani et al., VLSI Symposium 2007). Measured with Y alone, in other stacks: −0.14 V for 0.1 nm of its oxide, and −0.22 V for 0.7 nm (Zheng et al., IEEE Transactions on Electron Devices, 2022).", "limits": "There is no silicon channel, gate metal or fixed charge, and the layer was put at the interface by hand. The potentials have no explicit long-range electrostatics. PET-MAD's energies favour large dipoles more than r²SCAN's do, so it probably exaggerates differences between layers. The slab's free faces can set its gap. The melt's height is fixed by an assumed volume for each oxide, which the added thickness mostly repeats.", "note": "This is one small glass. Its step scatters from glass to glass by 0.6 to 1.2 V, depending on the layer, so only the mean of many is a prediction. A state's shares are as the DFT code divides it among the atoms, and another division would give other shares.", "zero_of_the_shifts": "The blank only adds HfO₂ to HfO₂, which should shift nothing, yet its vacuum step lies 0.26 ± 0.05 V from that of the stack with no layer, for an unknown cause. So the zero of these shifts is unsure by about that much, and those from the blank were mostly more negative than the measured ones.", "threshold_shift_of_all_cells_V": {"mean": -0.611, "standard_error": 0.078, "cells": 128, "mean_from_the_stack_with_no_layer": -0.346}, "r2SCAN": {"vacuum_step_hafnia_less_silica_eV": -0.498, "slab_gap_eV": 4.276, "highest_filled_state_shares": {"Si": 0.0, "O": 0.95, "Hf": 0.04, "Y": 0.0, "Sr": 0.0}, "lowest_empty_state_shares": {"Si": 0.11, "O": 0.62, "Hf": 0.1, "Y": 0.07, "Sr": 0.1}, "threshold_shift_V": -0.354, "largest_force_left_eV_per_angstrom": 0.04, "dopants": {"Sr": {"effective_coordination_number": 6.2, "oxygen_bond_angstrom": 2.595, "share_of_its_oxygens_on_Si": 0.67, "share_of_its_oxygens_on_Hf": 0.43}, "Y": {"effective_coordination_number": 5.2, "oxygen_bond_angstrom": 2.231, "share_of_its_oxygens_on_Si": 0.41, "share_of_its_oxygens_on_Hf": 0.59}}, "Si_O_Si_bridges": 42, "oxygens_on_one_Si": 12, "O_O_bonds": 0}, "structure_from_the_learned_potentials": {"cell_angstrom": [10.5, 10.5, 29.0], "elements": "Si O Si O O O O O O Si O O O O Si Si O Si O Si O O O O Si O Si Si O O Si O O Si Si Si O O O Si O Si O O O Si Si Si Si O O O O O O O O O O O Si Si O O Si O O Si O O O O O O O Hf Hf O O Hf O O O Hf O O Hf O Hf O O Hf O Hf O O Hf Hf O O Hf O O Hf O O O O Hf Hf Hf O O O O O Hf O Hf O O O O O O O O Hf Hf O O O Hf Hf Hf O O O O O O Hf Hf O O O O O O O Y O O O Sr Sr Sr Sr Y Y Y O", "tags": "000101000011010100011110011110011111011001010010000110010001110111100011112121111121212121212111112212112121222211122122222112111221221212221222111111111111111111", "positions_angstrom": [[9.522, 5.212, 6.522], [1.116, 10.161, 7.732], [8.882, 2.516, 6.515], [4.632, 0.448, 11.555], [2.77, 6.05, 5.689], [1.913, 2.07, 14.657], [8.828, 3.955, 5.738], [6.67, 3.954, 9.088], [2.35, 8.626, 5.807], [1.227, 9.735, 6.142], [0.226, 5.747, 12.884], [2.288, 4.174, 13.103], [7.623, 1.512, 6.248], [4.385, 8.043, 10.39], [9.323, 7.994, 6.461], [3.213, 4.415, 9.275], [2.025, 3.406, 5.427], [4.542, 7.228, 8.972], [2.175, 1.933, 7.477], [3.051, 0.268, 11.29], [8.102, 0.336, 11.081], [0.553, 1.83, 9.45], [2.227, 1.398, 12.144], [5.944, 7.46, 8.153], [6.15, 8.318, 6.774], [6.095, 2.514, 11.059], [9.72, 6.958, 12.27], [9.667, 8.046, 9.548], [2.751, 0.413, 9.703], [8.635, 5.38, 7.889], [1.447, 2.0, 6.02], [6.495, 1.16, 13.236], [7.176, 3.963, 14.099], [7.083, 8.961, 15.78], [2.624, 2.582, 13.317], [0.377, 3.242, 10.284], [1.71, 0.561, 5.299], [4.134, 3.101, 9.55], [4.617, 8.101, 13.079], [3.375, 7.465, 6.257], [9.518, 6.581, 5.679], [5.379, 1.723, 12.298], [7.717, 8.217, 6.354], [4.166, 5.711, 9.574], [3.365, 7.484, 7.883], [2.111, 4.739, 6.403], [1.859, 5.744, 13.274], [8.258, 4.146, 8.864], [6.875, 0.624, 7.414], [3.033, 4.495, 7.698], [9.944, 7.774, 7.967], [2.574, 9.297, 11.791], [0.09, 2.851, 11.801], [5.924, 9.937, 6.866], [8.842, 2.826, 8.113], [10.114, 9.623, 9.875], [4.935, 7.755, 5.802], [0.576, 4.932, 6.901], [10.242, 9.147, 5.773], [10.187, 7.018, 10.658], [8.481, 10.045, 9.788], [5.702, 2.71, 9.503], [5.98, 1.523, 8.406], [8.07, 8.411, 9.863], [3.581, 7.959, 11.883], [9.352, 4.106, 10.122], [6.857, 7.524, 14.984], [1.67, 0.915, 8.63], [10.326, 1.927, 6.143], [8.086, 10.448, 8.259], [1.724, 4.17, 9.97], [1.978, 6.38, 14.752], [7.061, 6.284, 18.076], [10.465, 6.402, 18.0], [1.784, 4.56, 23.696], [1.855, 10.237, 18.529], [8.789, 6.004, 22.166], [1.775, 8.798, 19.922], [8.806, 3.537, 19.69], [0.014, 7.7, 19.545], [8.892, 1.011, 19.869], [1.813, 1.012, 20.092], [7.032, 2.169, 21.69], [0.07, 2.461, 19.56], [1.777, 2.116, 23.633], [5.261, 6.25, 20.012], [3.533, 3.412, 23.272], [1.818, 6.326, 20.005], [7.034, 3.419, 23.277], [3.625, 3.775, 17.982], [5.287, 9.81, 23.693], [3.579, 2.46, 19.559], [0.031, 7.412, 21.675], [3.548, 7.618, 19.542], [8.989, 1.073, 16.441], [3.39, 9.014, 17.944], [8.999, 10.398, 18.055], [5.121, 10.3, 18.226], [7.037, 10.139, 21.879], [8.79, 9.816, 23.69], [7.057, 2.345, 19.47], [3.537, 4.883, 21.881], [0.221, 9.115, 17.882], [7.109, 7.548, 19.613], [0.033, 10.138, 21.869], [5.641, 9.385, 16.435], [3.532, 2.162, 21.685], [8.819, 6.239, 20.011], [5.287, 0.753, 22.17], [0.037, 8.665, 23.259], [1.785, 0.75, 22.158], [0.026, 2.166, 21.679], [0.405, 1.146, 17.992], [9.812, 8.364, 13.028], [8.713, 8.788, 19.55], [8.785, 2.124, 23.642], [5.287, 6.001, 22.169], [4.258, 2.542, 13.152], [3.538, 8.664, 23.263], [7.047, 7.417, 21.684], [3.54, 7.41, 21.68], [3.539, 10.135, 21.872], [5.281, 4.562, 23.701], [3.489, 1.035, 18.061], [5.456, 8.755, 19.462], [1.786, 7.368, 23.628], [5.383, 3.511, 19.754], [8.783, 5.006, 18.209], [7.046, 5.518, 15.271], [8.796, 7.373, 23.641], [7.036, 4.889, 21.887], [7.604, 9.997, 14.687], [8.785, 0.757, 22.164], [1.786, 5.996, 22.162], [5.286, 4.964, 18.225], [5.28, 2.119, 23.646], [1.773, 3.513, 19.795], [5.292, 7.369, 23.639], [8.786, 4.567, 23.697], [0.036, 4.883, 21.876], [7.073, 3.692, 17.82], [7.042, 8.666, 23.269], [0.032, 3.413, 23.268], [1.788, 9.81, 23.683], [2.619, 6.652, 12.122], [10.494, 3.736, 17.73], [5.347, 5.298, 16.168], [3.642, 6.389, 17.967], [8.8, 5.376, 16.126], [6.946, 0.77, 18.084], [8.933, 4.02, 12.695], [5.24, 1.0, 20.006], [8.198, 8.794, 16.945], [8.311, 6.188, 12.49], [4.11, 7.441, 15.605], [10.242, 0.393, 12.404], [10.13, 7.478, 15.759], [6.841, 9.046, 12.558], [0.18, 2.328, 15.971], [7.474, 1.775, 15.031], [1.834, 5.039, 18.24], [9.383, 2.405, 14.184]]}, "structure_after_r2SCAN": {"cell_angstrom": [10.5, 10.5, 29.0], "elements": "Si O Si O O O O O O Si O O O O Si Si O Si O Si O O O O Si O Si Si O O Si O O Si Si Si O O O Si O Si O O O Si Si Si Si O O O O O O O O O O O Si Si O O Si O O Si O O O O O O O Hf Hf O O Hf O O O Hf O O Hf O Hf O O Hf O Hf O O Hf Hf O O Hf O O Hf O O O O Hf Hf Hf O O O O O Hf O Hf O O O O O O O O Hf Hf O O O Hf Hf Hf O O O O O O Hf Hf O O O O O O O Y O O O Sr Sr Sr Sr Y Y Y O", "tags": "000101000011010100011110011110011111011001010010000110010001110111100011112121111121212121212111112212112121222211122122222112111221221212221222111111111111111111", "positions_angstrom": [[9.522, 5.212, 6.522], [1.116, 10.161, 7.732], [8.882, 2.516, 6.515], [4.763, 0.451, 11.48], [2.77, 6.05, 5.689], [2.282, 2.067, 14.543], [8.828, 3.955, 5.738], [6.67, 3.954, 9.088], [2.35, 8.626, 5.807], [1.227, 9.735, 6.142], [0.455, 5.696, 12.787], [2.483, 4.182, 12.947], [7.623, 1.512, 6.248], [4.443, 8.108, 10.327], [9.323, 7.994, 6.461], [3.254, 4.412, 9.27], [2.025, 3.406, 5.427], [4.542, 7.228, 8.972], [2.175, 1.933, 7.477], [3.166, 0.294, 11.225], [8.207, 0.411, 11.049], [0.537, 1.821, 9.382], [2.402, 1.465, 12.039], [5.944, 7.46, 8.153], [6.15, 8.318, 6.774], [6.272, 2.457, 11.026], [9.93, 6.902, 12.272], [9.672, 8.036, 9.552], [2.803, 0.42, 9.651], [8.635, 5.38, 7.889], [1.447, 2.0, 6.02], [6.534, 1.077, 13.315], [7.439, 3.894, 13.951], [7.699, 9.154, 15.354], [2.862, 2.617, 13.171], [0.437, 3.222, 10.221], [1.71, 0.561, 5.299], [4.185, 3.113, 9.595], [4.746, 8.144, 12.962], [3.375, 7.465, 6.257], [9.518, 6.581, 5.679], [5.545, 1.694, 12.273], [7.717, 8.217, 6.354], [4.19, 5.719, 9.57], [3.365, 7.484, 7.883], [2.111, 4.739, 6.403], [2.086, 5.741, 13.151], [8.258, 4.146, 8.864], [6.875, 0.624, 7.414], [3.033, 4.495, 7.698], [9.944, 7.774, 7.967], [2.675, 9.343, 11.761], [0.238, 2.797, 11.723], [5.924, 9.937, 6.866], [8.842, 2.826, 8.113], [10.167, 9.596, 9.854], [4.935, 7.755, 5.802], [0.576, 4.932, 6.901], [10.242, 9.147, 5.773], [10.154, 6.943, 10.616], [8.562, 10.083, 9.772], [5.744, 2.694, 9.518], [5.98, 1.523, 8.406], [8.093, 8.455, 9.9], [3.668, 8.011, 11.81], [9.392, 4.087, 10.093], [7.247, 7.759, 14.625], [1.67, 0.915, 8.63], [10.326, 1.927, 6.143], [8.086, 10.448, 8.259], [1.757, 4.172, 9.923], [2.325, 6.362, 14.614], [7.715, 6.398, 17.669], [11.093, 6.507, 17.575], [2.467, 4.686, 23.247], [2.503, 10.384, 18.072], [9.472, 6.131, 21.717], [2.455, 8.948, 19.462], [9.436, 3.676, 19.279], [0.705, 7.801, 19.116], [9.521, 1.142, 19.457], [2.488, 1.149, 19.638], [7.715, 2.296, 21.241], [0.715, 2.61, 19.147], [2.46, 2.243, 23.184], [5.931, 6.4, 19.572], [4.216, 3.538, 22.823], [2.477, 6.461, 19.539], [7.717, 3.545, 22.828], [4.3, 3.9, 17.529], [5.97, 9.937, 23.244], [4.231, 2.604, 19.112], [0.714, 7.538, 21.226], [4.215, 7.756, 19.108], [9.562, 1.011, 16.035], [4.054, 9.147, 17.472], [9.642, 10.48, 17.708], [5.77, 10.47, 17.786], [7.72, 10.265, 21.43], [9.473, 9.943, 23.241], [7.698, 2.494, 19.052], [4.22, 5.009, 21.432], [0.864, 9.225, 17.441], [7.78, 7.684, 19.173], [0.717, 10.264, 21.42], [6.298, 9.83, 15.893], [4.215, 2.288, 21.236], [9.488, 6.366, 19.572], [5.97, 0.88, 21.721], [0.72, 8.792, 22.81], [2.468, 0.877, 21.709], [0.709, 2.292, 21.23], [0.987, 1.271, 17.599], [10.207, 8.289, 12.977], [9.402, 8.905, 19.16], [9.468, 2.25, 23.193], [5.97, 6.128, 21.72], [4.47, 2.646, 12.99], [4.221, 8.791, 22.814], [7.73, 7.544, 21.235], [4.224, 7.537, 21.231], [4.222, 10.261, 21.423], [5.964, 4.689, 23.252], [4.14, 1.179, 17.616], [6.139, 8.885, 18.953], [2.47, 7.495, 23.179], [6.036, 3.658, 19.332], [9.403, 5.137, 17.79], [7.605, 5.694, 14.765], [9.48, 7.5, 23.192], [7.719, 5.016, 21.438], [8.352, 10.087, 14.214], [9.468, 0.884, 21.715], [2.469, 6.123, 21.713], [5.939, 5.107, 17.793], [5.963, 2.246, 23.197], [2.43, 3.653, 19.319], [5.975, 7.496, 23.19], [9.469, 4.694, 23.248], [0.719, 5.01, 21.427], [7.718, 3.788, 17.367], [7.725, 8.793, 22.82], [0.715, 3.54, 22.819], [2.471, 9.937, 23.234], [2.754, 6.675, 11.972], [11.095, 3.881, 17.352], [5.956, 5.538, 15.773], [4.284, 6.513, 17.565], [9.335, 5.492, 15.668], [7.57, 0.988, 17.609], [9.081, 3.927, 12.534], [5.909, 1.131, 19.558], [8.7, 8.906, 16.607], [8.517, 6.164, 12.674], [4.644, 7.611, 15.365], [10.221, 0.345, 12.587], [10.723, 7.618, 15.448], [6.875, 9.168, 12.39], [0.525, 2.488, 15.654], [7.765, 1.794, 14.999], [2.484, 5.158, 17.742], [9.606, 2.429, 13.982]]}, "run_times": ["melt and quench of 2 cells with the learned potential PET-MAD, 64 runs (162 atoms): 1,998 to 7,492 s each on 4 vCPUs (AMD EPYC, Intel Xeon).", "r²SCAN relaxation, 128 runs (162 atoms): 122 to 1,138 s each on 16 vCPUs (AMD EPYC, Intel Xeon).", "HSE06 single point, 4 runs (162 atoms): 464 to 1,174 s each on 16 vCPUs (AMD EPYC, Intel Xeon)."]}